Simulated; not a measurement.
{"series": "Binding of Cl⁻, to give M(IV) with 5 × chloride, at a net charge of −1", "what_changes": "the element M", "about": "These values are gathered from the members' own records, and the series may have further members that aren't given here. A pair of members is compared in the methods that have both. The methods disagree on it if two put it in opposite orders, each by more than any stated margin, and it's otherwise too close to tell if one is within that margin. Signs are counted likewise. A percentage is null where the mean size is within the margin. Agreement between methods doesn't show that they're right.", "quantities": [{"quantity": "log₁₀ K of binding, with 12 outer waters", "methods_and_checks": ["Single points in def2-TZVPD and SMD water, with any CCSD(T) in a local approximation (DLPNO) and near its basis limit, on B3LYP-D4's structures and vibrations of the lowest forms that a learned potential proposed, at 25 °C. Any CCSD(T) has ωB97M-V's outer waters. All methods share their arrangements, which scatter by about 6 kJ/mol a solute, so small differences between members may be chance. Against 553 binding constants that were measured, or follow from measured constants, ωB97M-V's values with 12 outer waters were 2.5 powers of ten off on average (50% of their mean size), with a mean error of +1.8. The other methods' average misses were: PBE0-D3(BJ) 3.3, r²SCAN-D4 2.9, CCSD(T) 2.5 (on 131). Between like-charged cases that differ only in the ion or the ligand, the 2741 changes were off by 67% of their measured mean size, and 92% of the 1754 of a power of ten or more had the right sign. Within one oxidation state, the 2708 changes were off by 67% of their measured mean size, and 92% of the 1736 of a power of ten or more had the right sign. The check of ωB97M-V, whose marks were 2 powers of ten, 50% and 85%, was missed.", {"for": ["Ti"], "about": "The local approximation can err more for a metal's oxo ions than for other species. On seven such reactions it was within 0.04 eV of canonical CCSD(T) for four, and off by 1.0, 2.2 and 2.3 powers of ten for the rest, the last being for HMnO₄'s pKa with no outer waters, which it puts at −2.0 against the canonical −4.3 (about 50% off)."}], "members": [{"member": "Ti", "note": "[TiCl₄(H₂O)₂] + Cl⁻ ⇌ [TiCl₅(H₂O)]⁻ + H₂O.", "ωB97M-V": -4.3, "PBE0-D3(BJ)": -4.4, "r²SCAN-D4": -5.2, "CCSD(T)": -3.1}, {"member": "Ge", "note": "[GeCl₄(H₂O)] + Cl⁻ ⇌ [GeCl₅(H₂O)]⁻. Its record lists a doubt.", "ωB97M-V": 0.4, "PBE0-D3(BJ)": -1.1, "r²SCAN-D4": -0.6}, {"member": "Zr", "note": "[ZrCl₄(H₂O)₂] + Cl⁻ ⇌ [ZrCl₅(H₂O)]⁻ + H₂O.", "ωB97M-V": -0.7, "PBE0-D3(BJ)": -0.8, "r²SCAN-D4": -1.7, "CCSD(T)": 0.5}, {"member": "Mo", "note": "[MoCl₄(H₂O)₂] + Cl⁻ ⇌ [MoCl₅(H₂O)]⁻ + H₂O.", "ωB97M-V": -2.6, "PBE0-D3(BJ)": -3.1, "r²SCAN-D4": -4.2}, {"member": "Sn", "note": "[SnCl₄(H₂O)₂] + Cl⁻ ⇌ [SnCl₅(H₂O)]⁻ + H₂O.", "ωB97M-V": -3.7, "PBE0-D3(BJ)": -4.0, "r²SCAN-D4": -5.1, "CCSD(T)": -2.7}, {"member": "Te", "note": "[TeCl₄(H₂O)₂] + Cl⁻ ⇌ [TeCl₅]⁻ + 2 H₂O.", "ωB97M-V": 2.0, "PBE0-D3(BJ)": 0.1, "r²SCAN-D4": -1.3, "CCSD(T)": 4.0}, {"member": "Hf", "note": "[HfCl₄(H₂O)₂] + Cl⁻ ⇌ [HfCl₅(H₂O)]⁻ + H₂O.", "ωB97M-V": -4.0, "PBE0-D3(BJ)": -3.7, "r²SCAN-D4": -4.7, "CCSD(T)": -3.2}, {"member": "Pt", "note": "[PtCl₄(H₂O)₂] + Cl⁻ ⇌ [PtCl₅(H₂O)]⁻ + H₂O.", "ωB97M-V": 1.8, "PBE0-D3(BJ)": 1.9, "r²SCAN-D4": 0.9, "CCSD(T)": 3.1}], "agreement": {"margin": 0.5, "all methods": {"on_each_member's_sign": {"agree": 5, "disagree": 1, "too_close_to_tell": 2}, "on_each_pair's_order": {"agree": 20, "disagree": 2, "too_close_to_tell": 6}}, "PBE0-D3(BJ) against ωB97M-V": {"on_each_member's_sign": {"agree": 6, "disagree": 0, "too_close_to_tell": 2}, "on_each_pair's_order": {"agree": 23, "disagree": 0, "too_close_to_tell": 5}, "mean_difference": -0.5, "mean_absolute_difference_as_percent_of_the_mean_size": 24.6, "mean_absolute_difference_in_changes_between_members_as_percent_of_their_mean_size": 28.4}, "r²SCAN-D4 against ωB97M-V": {"on_each_member's_sign": {"agree": 6, "disagree": 1, "too_close_to_tell": 1}, "on_each_pair's_order": {"agree": 21, "disagree": 1, "too_close_to_tell": 6}, "mean_difference": -1.35, "mean_absolute_difference_as_percent_of_the_mean_size": 55.4, "mean_absolute_difference_in_changes_between_members_as_percent_of_their_mean_size": 26.6}, "CCSD(T) against ωB97M-V": {"on_each_member's_sign": {"agree": 5, "disagree": 0, "too_close_to_tell": 1}, "on_each_pair's_order": {"agree": 11, "disagree": 0, "too_close_to_tell": 4}, "mean_difference": 1.25, "mean_absolute_difference_as_percent_of_the_mean_size": 45.5, "mean_absolute_difference_in_changes_between_members_as_percent_of_their_mean_size": 13.3}}}, {"quantity": "log₁₀ K of binding, with no outer waters", "methods_and_checks": ["Single points in def2-TZVPD and SMD water, with any CCSD(T) in a local approximation (DLPNO) and near its basis limit, on B3LYP-D4's structures and vibrations of the lowest forms that a learned potential proposed, at 25 °C. Each species' form was chosen by ωB97M-V, allowing for outer waters, and so needn't be its lowest without them, or in another method. Against 553 binding constants that were measured, or follow from measured constants, ωB97M-V's values with no outer waters were 9.3 powers of ten off on average (185% of their mean size), with a mean error of +9.3. The other methods' average misses were: PBE0-D3(BJ) 10.0, r²SCAN-D4 10.1, LC-ωPBE-D3(BJ) 10.4, CCSD(T) 9.1 (on 188). Between like-charged cases that differ only in the ion or the ligand, the 2741 changes were off by 121% of their measured mean size, and 93% of the 1754 of a power of ten or more had the right sign. Within one oxidation state, the 2708 changes were off by 120% of their measured mean size, and 93% of the 1736 of a power of ten or more had the right sign. The check of ωB97M-V, whose marks were 2 powers of ten, 50% and 85%, was missed.", {"for": ["Ti"], "about": "The local approximation can err more for a metal's oxo ions than for other species. On seven such reactions it was within 0.04 eV of canonical CCSD(T) for four, and off by 1.0, 2.2 and 2.3 powers of ten for the rest, the last being for HMnO₄'s pKa with no outer waters, which it puts at −2.0 against the canonical −4.3 (about 50% off)."}], "members": [{"member": "Ti", "note": "[TiCl₄(H₂O)₂] + Cl⁻ ⇌ [TiCl₅(H₂O)]⁻ + H₂O.", "ωB97M-V": 5.7, "PBE0-D3(BJ)": 6.5, "r²SCAN-D4": 6.1, "LC-ωPBE-D3(BJ)": 6.1, "CCSD(T)": 6.9}, {"member": "Ge", "note": "[GeCl₄] + Cl⁻ + H₂O ⇌ [GeCl₅(H₂O)]⁻. Its record lists a doubt.", "ωB97M-V": 0.6, "PBE0-D3(BJ)": 0.4, "r²SCAN-D4": 2.1, "LC-ωPBE-D3(BJ)": -1.4, "CCSD(T)": -2.5}, {"member": "Zr", "note": "[ZrCl₄(H₂O)₂] + Cl⁻ ⇌ [ZrCl₅(H₂O)]⁻ + H₂O.", "ωB97M-V": 8.0, "PBE0-D3(BJ)": 8.6, "r²SCAN-D4": 8.3, "LC-ωPBE-D3(BJ)": 8.6, "CCSD(T)": 9.2}, {"member": "Mo", "note": "[MoCl₄(H₂O)₂] + Cl⁻ ⇌ [MoCl₅(H₂O)]⁻ + H₂O.", "ωB97M-V": 7.6, "PBE0-D3(BJ)": 8.2, "r²SCAN-D4": 8.0, "LC-ωPBE-D3(BJ)": 8.1}, {"member": "Sn", "note": "[SnCl₄(H₂O)₂] + Cl⁻ ⇌ [SnCl₅(H₂O)]⁻ + H₂O.", "ωB97M-V": 10.3, "PBE0-D3(BJ)": 11.2, "r²SCAN-D4": 10.8, "LC-ωPBE-D3(BJ)": 10.6, "CCSD(T)": 11.3}, {"member": "Te", "note": "[TeCl₄(H₂O)₂] + Cl⁻ ⇌ [TeCl₅]⁻ + 2 H₂O.", "ωB97M-V": 11.6, "PBE0-D3(BJ)": 12.4, "r²SCAN-D4": 11.8, "LC-ωPBE-D3(BJ)": 12.3, "CCSD(T)": 13.5}, {"member": "Hf", "note": "[HfCl₄(H₂O)₂] + Cl⁻ ⇌ [HfCl₅(H₂O)]⁻ + H₂O.", "ωB97M-V": 7.1, "PBE0-D3(BJ)": 7.7, "r²SCAN-D4": 7.3, "LC-ωPBE-D3(BJ)": 7.7, "CCSD(T)": 7.9}, {"member": "Pt", "note": "[PtCl₄(H₂O)₂] + Cl⁻ ⇌ [PtCl₅(H₂O)]⁻ + H₂O.", "ωB97M-V": 12.7, "PBE0-D3(BJ)": 13.6, "r²SCAN-D4": 13.4, "LC-ωPBE-D3(BJ)": 12.9, "CCSD(T)": 14.1}], "agreement": {"margin": 0.5, "all methods": {"on_each_member's_sign": {"agree": 7, "disagree": 1}, "on_each_pair's_order": {"agree": 26, "disagree": 0, "too_close_to_tell": 2}}, "PBE0-D3(BJ) against ωB97M-V": {"on_each_member's_sign": {"agree": 7, "disagree": 0, "too_close_to_tell": 1}, "on_each_pair's_order": {"agree": 26, "disagree": 0, "too_close_to_tell": 2}, "mean_difference": 0.625, "mean_absolute_difference_as_percent_of_the_mean_size": 8.5, "mean_absolute_difference_in_changes_between_members_as_percent_of_their_mean_size": 8.1}, "r²SCAN-D4 against ωB97M-V": {"on_each_member's_sign": {"agree": 8, "disagree": 0}, "on_each_pair's_order": {"agree": 26, "disagree": 0, "too_close_to_tell": 2}, "mean_difference": 0.525, "mean_absolute_difference_as_percent_of_the_mean_size": 6.6, "mean_absolute_difference_in_changes_between_members_as_percent_of_their_mean_size": 9.8}, "LC-ωPBE-D3(BJ) against ωB97M-V": {"on_each_member's_sign": {"agree": 7, "disagree": 1}, "on_each_pair's_order": {"agree": 26, "disagree": 0, "too_close_to_tell": 2}, "mean_difference": 0.163, "mean_absolute_difference_as_percent_of_the_mean_size": 8.3, "mean_absolute_difference_in_changes_between_members_as_percent_of_their_mean_size": 17.6}, "CCSD(T) against ωB97M-V": {"on_each_member's_sign": {"agree": 6, "disagree": 1}, "on_each_pair's_order": {"agree": 21, "disagree": 0}, "mean_difference": 0.629, "mean_absolute_difference_as_percent_of_the_mean_size": 18.9, "mean_absolute_difference_in_changes_between_members_as_percent_of_their_mean_size": 32.0}}}, {"quantity": "the product's shortest bond from the centre to that ligand, in Å", "methods_and_checks": ["B3LYP-D4 in C-PCM water, with no outer waters. Each species' form was chosen by ωB97M-V, allowing for outer waters, and so needn't be its lowest without them, or in another method."], "members": [{"member": "Ti", "note": "In [TiCl₅(H₂O)]⁻.", "B3LYP-D4": 2.268}, {"member": "Ge", "note": "In [GeCl₅(H₂O)]⁻.", "B3LYP-D4": 2.266}, {"member": "Zr", "note": "In [ZrCl₅(H₂O)]⁻.", "B3LYP-D4": 2.424}, {"member": "Mo", "note": "In [MoCl₅(H₂O)]⁻.", "B3LYP-D4": 2.38}, {"member": "Sn", "note": "In [SnCl₅(H₂O)]⁻.", "B3LYP-D4": 2.434}, {"member": "Te", "note": "In [TeCl₅]⁻.", "B3LYP-D4": 2.388}, {"member": "Hf", "note": "In [HfCl₅(H₂O)]⁻.", "B3LYP-D4": 2.427}, {"member": "Pt", "note": "In [PtCl₅(H₂O)]⁻.", "B3LYP-D4": 2.301}]}]}